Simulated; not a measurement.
{"formula": "C18H12", "space_group": "P2_1/c", "property": "spin–orbit splittings at the band edges", "method": {"name": "r²SCAN with spin–orbit coupling", "program": "dft", "known_error": "In our tests on 11 semiconductors with no atom heavier than tellurium, r²SCAN's split-off energies were typically 5% under the measured ones (in Carrier and Wei, arXiv:cond-mat/0403409), while its gaps are usually too narrow, and its spin splittings have had only one test against measurement (Sakano et al., arXiv:1205.3005)."}, "notes": ["The bands, and so the gap, were made self-consistent with spin–orbit coupling, with no atom moved.", "The crystal has an inversion, which with time reversal keeps every level twofold, so no band's spins are split.", "Coordinates of k are in the reciprocal axes of the conventional cell."], "caution": "The crystal's structure or ground state is in some doubt; see the notes after the results.", "values": {"r²SCAN_gap_without_the_coupling_eV": 1.59, "r²SCAN_gap_with_the_coupling_eV": 1.59, "valence_top_at": "Γ", "conduction_bottom_at": "near k = (0, 0.46, 0)", "valence_spin_splitting_meV": 0, "valence_spin_splitting_coefficient_α_eV_Å": 0, "conduction_spin_splitting_meV": 0, "conduction_spin_splitting_coefficient_α_eV_Å": 0}, "structure": {"cell": {"a": 11.647, "b": 6.378, "c": 7.698, "beta": 91.25}, "sites": [["C", "4e", 0.0526, 0.0486, 0.5012], ["C", "4e", 0.0769, 0.2566, 0.4338], ["C", "4e", 0.1641, 0.5323, 0.07], ["C", "4e", 0.19, 0.1983, 0.9561], ["C", "4e", 0.1987, 0.7154, 0.1533], ["C", "4e", 0.247, 0.1262, 0.5404], ["C", "4e", 0.3141, 0.7399, 0.2045], ["C", "4e", 0.361, 0.1017, 0.5908], ["C", "4e", 0.3944, 0.584, 0.1737], ["H", "4e", 0.0148, 0.1399, 0.8737], ["H", "4e", 0.1401, 0.6586, 0.682], ["H", "4e", 0.2323, 0.055, 0.9185], ["H", "4e", 0.3398, 0.6174, 0.7713], ["H", "4e", 0.423, 0.2242, 0.565], ["H", "4e", 0.4833, 0.6066, 0.2139]], "relaxed_in": "r²SCAN+rVV10", "starting_structure": "a measured one from the Crystallography Open Database"}, "ground_state": {"method": "r²SCAN+rVV10", "program": "dft", "energy_above_hull_meV_per_atom": 199, "magnetic_order": "none"}, "notes_on_the_results": {"notes": ["Without the coupling, neither edge is a threefold level that lies clear of the other bands, so no split-off energy is given.", "The remaining notes are on the crystal's structure and ground state.", "Its volume ends 7% smaller and its cell's c ends 7% shorter than in the measured structure from which it began. The calculation leaves out thermal and zero-point expansion.", "Another structure of this formula, one from the Materials Project in space group C2/c, whose strongest bonds, judged by their lengths, form chains, lies 51 meV per atom below the crystal.", "In our tests on crystals of molecules, so narrow a gap in r²SCAN+rVV10 was typically 25 to 40% narrower than HSE06's, which may itself be too narrow."]}, "run_times": {"this_property": ["r²SCAN single point, 2 runs (60 atoms): 4 s (18 k-points) and 11 s (72 k-points) on 16 vCPUs (AMD EPYC).", "r²SCAN single point with band energies, 3 runs (60 atoms, 18 k-points): from 6 s (bands at 9 k-points) to 38 s (bands at 33 k-points) on 16 vCPUs, summing to 67 s.", "r²SCAN+SOC single point with band energies (60 atoms, 18 k-points, with a search for the band edges over many further k-points): 13 s on 16 vCPUs (AMD EPYC).", "Together these used 25 vCPU-minutes."]}}